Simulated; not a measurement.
{"step": "Mo(N(CH3)2)* → Mo(CH3NCH2)* + H*", "face": "β-Mo₂N(001)", "about": "Part of a network of reactions for the thermal atomic layer deposition of Mo2N on itself. The slab was cut from the crystal at rev-vdW-DF2's lattice (a = 4.244, c = 7.987 Å), and is 10.3 Å thick, with its lowest 67% of atoms held and Mo and N outermost. In rev-vdW-DF2 it had the lowest surface energy of 12 endings with the film's own formula, of 8 low-index faces that aren't polar, each in its smallest cell. In rev-vdW-DF2's tests of this slab with Cl, CO and an adatom, a finer k-mesh than the energies' moved an energy of adsorption by up to 0.03 eV (1.3%), a wider cell (where the site was the same) by 0.01 eV (0.4%), and more held layers by 0.01 eV (0.6%), where the percentages are of those energies' mean size. In rev-vdW-DF2 3.5% of the bulk crystal's phonon modes are imaginary, down to 125i cm⁻¹, so it may distort, though this slab didn't. By that functional's static energies this ending would take up more N wherever the film is stable, so a lone fragment here binds to a face that would probably be partly covered. Vibrations are taken on a rigid slab, so by the reduced mass the stretch of a bond to one of its N, other than H's, can be a quarter or more too low. The film is taken to be this form of the crystal, though it may grow in another, or be amorphous.", "method": "Plane-wave PAW DFT in our DFT code. rev-vdW-DF2 made the structures and vibrations, from starts that learned potentials proposed, and r²SCAN+rVV10, optB88-vdW and RPBE are single points on those structures. optB88-vdW is close kin to rev-vdW-DF2, so their agreement shows little, and RPBE has no dispersion, so it binds large fragments too weakly. A star marks what is adsorbed. Each fragment is alone in its cell on a clean face, where a film that grows is crowded and rough. Energies are electronic, with no zero-point energy unless they say so. The slab is Mo72N36, with its lowest 72 atoms held, in a cell of 1.08 nm² by 30 Å, with a dipole correction. Its k-mesh is 2×2 shifted for structures and 3×3 shifted for energies, which are extrapolated from a Gaussian smearing of 0.2 eV. Each energy had a search for lower electronic states. rev-vdW-DF2's also tested for a magnet, and the other methods have spin only where it found one. Wavenumbers are with the slab held still, so by the reduced mass the stretch of a bond to one of its atoms is too low, by up to about half where that atom is much the lighter. Reactants and products are each at their lowest found, and apart, from runs that aren't among those timed here. Atoms count as bonded within 1.22 times the sum of their covalent radii plus 0.1 Å, and hollows of different stacking aren't told apart.", "search": "The learned potential PET-MAD began 18 scans and 40 guesses with the bonds half made, and refined the lowest, which it also tried at 24 other places. Another learned potential climbed from 32 copies of the lowest tops. DFT tried 4 of the lowest paths, and a lower one may exist. Moves between sites and conformers are taken to be faster than the step. One calculator jumped between all these structures, which is the likely cause of any warning on its trajectory's energy.", "known_errors": ["Against 15 barriers of small molecules on Ru, Rh, Ir and NiAl, derived from measurements (three are those of functionals that match molecular beams, one of them RPBE), the mean absolute error was 0.41 eV (46% of the mean size) in rev-vdW-DF2, 0.50 (55%) in r²SCAN+rVV10, 0.35 (39%) in optB88-vdW and 0.16 (18%) in RPBE. On average rev-vdW-DF2 put the 7 from the gas 0.56 eV (77%) too low, the 5 splittings on the surface 0.29 eV (31%) too low and the 3 recombinations 0.28 eV (22%) too high. In rev-vdW-DF2, 29 differences between them of over 0.2 eV (0.87 on average) were 58% off, and 86% had the right sign. So rev-vdW-DF2 missed our pass mark (0.2 eV and 25%, with differences under 50% off and 85% right in sign). RPBE met it. Trends between faces are barely tested. No measured case had a halogen, a precursor or a large ligand, or was on Mo or a silicide.", "In all 26 whole reactions that were checked against tabulated enthalpies (of metal halides, carbonyls and RuO₄), all four methods put the way from the gaseous precursor to the film too far uphill, by a mean 1.6 to 1.9 eV a molecule (47% to 57% of the mean size). Their spread doesn't show this error, and how it's shared among the steps is unknown.", "A random 162 steps were searched again on PET-MAD alone, about three times as hard and from another seed. In rev-vdW-DF2 its top was over 0.1 eV lower (about 14% of a typical barrier) in 24, and that much higher in 11. Only 10 of the lower ones were converged saddles that lead to the products, and those were at most 0.5 eV lower.", "As a test of the program alone, VASP made r²SCAN+rVV10 single points on the same structures for 1099 steps of smaller fragments without spin. Its barriers differed from our DFT code's by a mean 0.004 eV (0.6% of their mean size), and by at most 0.03."], "outcome": "The top is a saddle that was converged on DFT's forces, with a negative curvature along its mode. DFT relaxations from its two sides gave the structures before and after it. Those could stop at 0.05 eV/Å, so either may be a shelf and no true minimum.", "top_above_the_reactants_eV": {"rev-vdW-DF2": 0.87, "r²SCAN+rVV10": 0.89, "optB88-vdW": 0.96, "RPBE": 0.54, "range": "0.42 eV, 52% of their mean size (0.09 eV without RPBE)"}, "reaction_energy_eV": {"rev-vdW-DF2": -0.11, "r²SCAN+rVV10": -0.18, "optB88-vdW": 0.06, "RPBE": 0.14, "range": "0.32 eV, 261% of their mean size (0.24 eV without RPBE)", "signs": "differ"}, "rates": {"about": "By transition-state theory, at kT/h over the highest in free energy of the top and the two sides, with no tunnelling, diffusion or count of equivalent paths. Where two fragments meet, a constant is per site, and is to be multiplied by both coverages. The adsorbate's atoms vibrate harmonically on a rigid slab, with imaginary modes and those under 50 cm⁻¹ raised to that, which understates the entropy of what is loosely bound.", "°C": [200, 300, 400], "forward": {"rev-vdW-DF2_zero_point_change_to_the_top_eV": -0.18, "rev-vdW-DF2_prefactor_over_the_top_at_300_°C_per_s": "4.9e+13", "log10_rate_constant_per_s": {"rev-vdW-DF2": [6.2, 7.6, 8.6], "r²SCAN+rVV10": [6.0, 7.4, 8.4], "optB88-vdW": [5.3, 6.8, 7.9], "RPBE": [9.7, 10.5, 11.0], "range": [4.4, 3.7, 3.1], "range_without_RPBE": [0.9, 0.8, 0.7]}}, "backward": {"rev-vdW-DF2_zero_point_change_to_the_top_eV": 0.04, "rev-vdW-DF2_prefactor_over_the_top_at_300_°C_per_s": "1.4e+14", "log10_rate_constant_per_s": {"rev-vdW-DF2": [3.3, 5.2, 6.6], "r²SCAN+rVV10": [2.3, 4.4, 5.9], "optB88-vdW": [4.1, 5.9, 7.2], "RPBE": [9.4, 10.3, 10.9], "range": [7.1, 5.9, 5.0], "range_without_RPBE": [1.8, 1.5, 1.3]}}}, "in_rev-vdW-DF2": {"apart": {"Mo(N(CH3)2)*": "Mo to 4 Mo; N to 1 Mo", "Mo(CH3NCH2)*": "Mo to 5 Mo and 1 N; C to 1 Mo; N to 1 Mo", "H*": "H to 4 Mo"}, "along_the_path": {"before": {"eV_against_the_top_on_the_structures_mesh": -0.84, "parting_C2–H3_Å": 1.1, "bonded": "Mo to 5 Mo"}, "top": {"eV_against_the_top_on_the_structures_mesh": 0.0, "parting_C2–H3_Å": 1.57, "bonded": "Mo to 4 Mo"}, "after": {"eV_against_the_top_on_the_structures_mesh": -0.47, "parting_C2–H3_Å": 2.66, "bonded": "Mo to 4 Mo; H to 1 Mo"}}, "at_the_top": {"bonds_to_the_slab_Å": {"Mo1–Mo(s)": [2.32, 2.71, 2.74, 3.06]}, "own_bonds_Å": {"Mo1–C2": 2.31, "Mo1–H3": 1.81, "Mo1–N6": 2.02, "C2–N6": 1.38, "N6–C7": 1.45}, "bader_charge_e": 0.04, "bader_charges_e": {"Mo1": 0.58, "C2": 0.3, "N6": -1.08, "C7": 0.35}, "work_function_eV": {"clean": 4.15, "with_it": 3.91}, "d_band_centre_of_the_bonded_atoms_when_clean_eV": -0.3, "largest_move_of_a_slab_atom_Å": 0.15, "wavenumbers_cm-1": "834i 43 54 85 101 153 187 191 238 348 387 504 541 923 946 1061 1066 1091 1175 1257 1391 1415 1433 1439 1597 2861 2922 2933 3005 3008", "structure_Å": "Mo1 0.00 0.00 1.39; C2 0.80 -0.99 3.32; H3 1.51 -0.86 1.91; H4 1.55 -0.38 3.83; H5 0.97 -2.08 3.41; N6 -0.50 -0.53 3.28; C7 -1.58 -1.44 3.63; H8 -1.69 -1.49 4.73; H9 -1.41 -2.46 3.24; H10 -2.53 -1.06 3.21; Mo(s) -1.07 -1.24 -0.26; Mo(s) 1.88 1.75 -0.28; Mo(s) -1.06 1.88 -0.24; Mo(s) 1.90 -1.13 -0.23"}}, "run_times": ["a search for a fragment's poses with the learned potential PET-MAD (118 atoms): 909 s on 16 vCPUs (Intel Xeon).", "a search for a step's saddles with the learned potential PET-MAD (118 atoms): 2,135 s on 16 vCPUs (Intel Xeon).", "rev-vdW-DF2 search for a saddle and its ends in our DFT code, with the learned potential PET-MAD choosing the steps, 2 runs (118 atoms): 1,149 to 2,324 s each on 16 vCPUs (AMD EPYC).", "rev-vdW-DF2 relaxation of a slab in our DFT code (108 atoms): 56 s on 16 vCPUs (AMD EPYC).", "rev-vdW-DF2 single point on a slab in our DFT code, with a search for lower electronic states, 3 runs (108 to 118 atoms): 44 to 733 s each on 16 vCPUs (AMD EPYC, Intel Xeon).", "r²SCAN+rVV10 single point on a slab in our DFT code, with a search for lower electronic states, 2 runs (108 to 118 atoms): 206 to 288 s each on 16 vCPUs (AMD EPYC).", "optB88-vdW single point on a slab in our DFT code, with a search for lower electronic states, 2 runs (108 to 118 atoms): 107 to 125 s each on 16 vCPUs (AMD EPYC, Intel Xeon).", "RPBE single point on a slab in our DFT code, with a search for lower electronic states, 2 runs (108 to 118 atoms): 61 to 97 s each on 16 vCPUs (AMD EPYC).", "searches for saddles and their ends with a learned potential, and not DFT (118 atoms): 34 s on one shared H100.", "rev-vdW-DF2 force constants of an adsorbate by finite differences in our DFT code, 2 runs (118 atoms): 798 to 925 s each on 16 vCPUs (AMD EPYC, Intel Xeon)."]}